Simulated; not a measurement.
{"formula": "SrPd2SbAs", "space_group": "P4/nmm", "property": "Bader charges", "method": {"name": "r²SCAN, with Bader's analysis of the density", "program": "our DFT code", "known_error": "In our tests on over 100 crystals, our DFT code's and VASP's mean charges of an element differed by 0.01 e in the median, and by about 0.3 e at most, in perchlorates, where our DFT code's match a calculation with all the electrons."}, "notes": ["Sites are numbered by element in the order of the structure's list, and are given only where an element's atoms differ by 0.05 e or more.", "A Bader charge is not an oxidation state: in a salt it's usually smaller, and in an alloy it also counts how the atoms share the space.", "Our own script averages the atoms' charges, and gives any maximum of the density on a bond between two like atoms of a non-metal or metalloid to those atoms.", "Electrons between the atoms, as in an electride, count as an atom's unless the density has a maximum there.", "The values leave out spin–orbit coupling."], "values": {"mean_charges_e": {"Sr": 1.44, "Pd": -0.52, "Sb": -0.1, "As": -0.31}, "charges_of_unlike_sites_e": {"Pd1": -0.55, "Pd2": -0.48}, "mean_basin_volumes_Å3": {"Sr": 18.9, "Pd": 21.2, "Sb": 26.3, "As": 21.2}}, "structure": {"origin_choice": 2, "cell": {"a": 4.596, "c": 10.307}, "sites": [["Sr", "2c", 0.25, 0.25, 0.2622], ["Pd", "2a", 0.75, 0.25, 0], ["Pd", "2c", 0.25, 0.25, 0.6075], ["Sb", "2c", 0.25, 0.25, 0.8653], ["As", "2b", 0.75, 0.25, 0.5]], "relaxed_in": "r²SCAN", "starting_structure": "a calculated one from the Open Quantum Materials Database"}, "ground_state": {"method": "r²SCAN", "program": "our DFT code", "energy_above_hull_meV_per_atom": 0, "magnetic_order": "none"}, "run_times": {"this_property": ["Our DFT code, r²SCAN single point with Bader charges (10 atoms, 384 k-points): 31 s on 4 vCPUs (AMD EPYC)."]}}